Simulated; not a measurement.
{"material": "amorphous Al₀.₆Si₀.₄O₁.₇ on GaN", "family": "amorphous insulators on GaN and silicon carbide", "design": {"channel": "GaN", "host": "Al", "guest": "Si", "share": 0.4, "nitrogen": 0}, "what": "one cell of amorphous Al₀.₆Si₀.₄O₁.₇", "formula": "Al26O73Si17", "method": "Quenched from the melt with the learned potential PET-MAD, which also gave the vibrations, and relaxed with its cell in r²SCAN (our DFT code). The gap with vibrations is from one snapshot, so its difference from the gap at rest is noisy. A gap is at Γ. It passes over one filled level for every 20 anions, and up to as many empty ones that are spread over fewer than ten atoms. The optical permittivity is from r²SCAN in VASP.", "check_against_measurements": {"summary": "Barriers for holes were compared with 18 photoemission values from three groups, mostly of simple oxides on GaN. A change of insulator within one group's values was 0.63 eV off, against 1.03 eV for predicting no change, but among the metal oxides alone it was hardly better than predicting no change. Barriers for electrons failed the same check (1.6 eV off, no better than no change), and oxynitrides, the interface's own dipole and the other properties are unchecked.", "properties": {"barrier for holes": {"bar": "missed, with an error in a change of 0.63 eV, where 0.5 was allowed and predicting no change gives 1.03", "least_change_taken_as_resolved": "0.65 eV"}}, "failed": {"barrier for electrons": "an error in a change of 1.63 eV, against a bar of 0.50 and 1.60 for predicting no change"}}, "known_limit": "Against 12 measured cases on GaN and SiC, ten of this method's conduction edges were within about 0.8 eV, as often high as low. MgO's was about 3 eV too low, and that of an oxide of Al and Ti 1.5 eV too high. So a change in the barrier for electrons between insulators was no better than predicting none.", "caveats": ["By our own rule, a cell is partly crystallised if its cations' strongest Bragg peak is over half a perfect crystal's. Glassy ones have 0.15 to 0.4 of it, and some lie between.", "The hybrid's gaps of these glasses can miss those of real films by about 2 eV either way. Silica's is 9.9 eV against a measured 8.9 (Afanas'ev and Stesmans, 2000), and MgO's barriers on GaN are 2.3 eV for holes and 0.1 for electrons, against a measured 1.2 and 2.8 (Supardan and colleagues, 2019)."], "quench_ps": 13.8, "partly_crystallised": false, "density_g_cm3": 2.478, "optical_permittivity_zz": 2.345, "gap_ev": {"r2scan": 5.022, "hse06": 6.112, "dielectric_dependent_pbe0": 8.668, "dielectric_dependent_pbe0_with_vibrations": 8.365}, "cations": {"Al": {"anions_around": 4.192, "median_bond_angstrom": 1.789}, "Si": {"anions_around": 4.0, "median_bond_angstrom": 1.618}}, "largest_force_left_ev_angstrom": 0.043, "structure_from_learned_potential": {"lattice_angstrom": [[11.64, 0.0, 0.0], [0.0, 11.64, 0.0], [0.0, 0.0, 11.64]], "sites_fractional": [["O", 0.2405, 0.813, 0.4198], ["O", 0.2096, 0.2966, 0.8443], ["O", 0.5197, 0.3534, 0.0443], ["O", 0.856, 0.1144, 0.0367], ["O", 0.6528, 0.9927, 0.0036], ["O", 0.8634, 0.0256, 0.2546], ["O", 0.9259, 0.8368, 0.4039], ["Si", 0.0253, 0.5041, 0.2946], ["O", 0.6821, 0.1396, 0.1733], ["O", 0.5658, 0.567, 0.4832], ["O", 0.6725, 0.7188, 0.9016], ["O", 0.0557, 0.8838, 0.2037], ["O", 0.6911, 0.3611, 0.8346], ["O", 0.2688, 0.4515, 0.6522], ["Al", 0.0509, 0.2963, 0.5635], ["O", 0.2354, 0.3743, 0.0957], ["Si", 0.1599, 0.5241, 0.607], ["Al", 0.1965, 0.413, 0.9619], ["O", 0.1494, 0.4565, 0.3145], ["O", 0.3179, 0.027, 0.5216], ["O", 0.9914, 0.243, 0.4242], ["Si", 0.2714, 0.1301, 0.5954], ["Si", 0.4993, 0.2532, 0.668], ["Al", 0.4017, 0.5989, 0.9344], ["Si", 0.3667, 0.9676, 0.1531], ["O", 0.7798, 0.6148, 0.1688], ["Al", 0.2429, 0.365, 0.2423], ["O", 0.0789, 0.4955, 0.9221], ["O", 0.4248, 0.8296, 0.1747], ["Al", 0.902, 0.6976, 0.4407], ["Al", 0.9553, 0.6181, 0.7159], ["Al", 0.3178, 0.3855, 0.7731], ["O", 0.8841, 0.2479, 0.2178], ["O", 0.7568, 0.4462, 0.5845], ["Si", 0.1161, 0.1694, 0.3828], ["O", 0.3139, 0.4843, 0.8901], ["Al", 0.3258, 0.9343, 0.4078], ["O", 0.0794, 0.0399, 0.3774], ["O", 0.5725, 0.1475, 0.7157], ["O", 0.5817, 0.4988, 0.26], ["Si", 0.7063, 0.1067, 0.6848], ["O", 0.9595, 0.3132, 0.9527], ["Al", 0.7823, 0.0207, 0.9373], ["O", 0.7577, 0.2858, 0.398], ["O", 0.0079, 0.6421, 0.3303], ["Al", 0.9755, 0.7906, 0.956], ["O", 0.47, 0.8669, 0.3964], ["O", 0.9902, 0.5048, 0.1595], ["O", 0.5315, 0.8803, 0.6922], ["Si", 0.5331, 0.8406, 0.2737], ["Al", 0.3349, 0.697, 0.1316], ["Al", 0.4799, 0.4456, 0.1516], ["Al", 0.7894, 0.7873, 0.8429], ["O", 0.673, 0.5841, 0.719], ["O", 0.0642, 0.4403, 0.5518], ["O", 0.2026, 0.6054, 0.5023], ["O", 0.7697, 0.069, 0.8005], ["Si", 0.5967, 0.6344, 0.8258], ["O", 0.1031, 0.8661, 0.9666], ["O", 0.4207, 0.5779, 0.0948], ["Al", 0.7153, 0.5977, 0.5516], ["Al", 0.2511, 0.8473, 0.9239], ["O", 0.7739, 0.6197, 0.4062], ["O", 0.368, 0.2238, 0.6289], ["O", 0.6451, 0.7622, 0.5411], ["O", 0.8558, 0.8851, 0.9416], ["Al", 0.7563, 0.446, 0.7363], ["Al", 0.4748, 0.507, 0.3719], ["O", 0.3911, 0.7327, 0.5714], ["O", 0.8774, 0.65, 0.5883], ["O", 0.1962, 0.2308, 0.2941], ["O", 0.8593, 0.5207, 0.9823], ["O", 0.6168, 0.9347, 0.2239], ["Si", 0.2949, 0.6979, 0.4686], ["O", 0.2716, 0.9484, 0.0531], ["Al", 0.5182, 0.7172, 0.4673], ["O", 0.467, 0.0533, 0.1144], ["Si", 0.6556, 0.8727, 0.6326], ["O", 0.3183, 0.7241, 0.9814], ["O", 0.9194, 0.4348, 0.352], ["Si", 0.8219, 0.1284, 0.1765], ["O", 0.5929, 0.7223, 0.3052], ["O", 0.3115, 0.9978, 0.2728], ["O", 0.5584, 0.3172, 0.5618], ["Si", 0.1239, 0.1911, 0.7877], ["O", 0.2049, 0.6936, 0.193], ["Si", 0.8919, 0.5833, 0.0999], ["O", 0.3917, 0.6401, 0.3804], ["O", 0.9022, 0.4783, 0.7769], ["Al", 0.1169, 0.9675, 0.0904], ["O", 0.4639, 0.6813, 0.8012], ["Al", 0.5635, 0.3787, 0.9057], ["O", 0.6904, 0.0015, 0.5906], ["O", 0.3887, 0.4128, 0.2796], ["O", 0.0725, 0.1048, 0.1071], ["O", 0.1008, 0.6079, 0.6989], ["O", 0.2065, 0.1045, 0.7141], ["Al", 0.6893, 0.6046, 0.2832], ["Al", 0.9727, 0.9487, 0.3213], ["Si", 0.881, 0.3027, 0.3459], ["Al", 0.7063, 0.3128, 0.534], ["O", 0.7698, 0.213, 0.624], ["Al", 0.9958, 0.1763, 0.0013], ["O", 0.0358, 0.2526, 0.7013], ["O", 0.464, 0.3369, 0.7822], ["Si", 0.9523, 0.4432, 0.9102], ["O", 0.7604, 0.8341, 0.7111], ["O", 0.2978, 0.8591, 0.7873], ["O", 0.5453, 0.5319, 0.9072], ["Si", 0.6058, 0.0342, 0.1238], ["Al", 0.0666, 0.7331, 0.2133], ["O", 0.9691, 0.7052, 0.0841], ["O", 0.1718, 0.2011, 0.5152], ["Al", 0.4105, 0.7996, 0.714], ["O", 0.0626, 0.1162, 0.8825], ["O", 0.9256, 0.7117, 0.8351]]}, "structure_after_r2scan": {"lattice_angstrom": [[11.609, 0.027, -0.128], [0.027, 11.73, -0.095], [-0.128, -0.095, 11.549]], "sites_fractional": [["O", 0.2401, 0.8151, 0.4212], ["O", 0.2125, 0.2969, 0.8425], ["O", 0.5223, 0.3554, 0.0432], ["O", 0.8533, 0.1143, 0.0342], ["O", 0.6523, 0.9872, 0.0054], ["O", 0.8653, 0.0261, 0.252], ["O", 0.9283, 0.8355, 0.3998], ["Si", 0.0244, 0.5034, 0.2954], ["O", 0.681, 0.1373, 0.1747], ["O", 0.5659, 0.5685, 0.485], ["O", 0.6731, 0.7222, 0.9023], ["O", 0.057, 0.8832, 0.2039], ["O", 0.6937, 0.3645, 0.8335], ["O", 0.2708, 0.453, 0.6505], ["Al", 0.0542, 0.3004, 0.5611], ["O", 0.2409, 0.3724, 0.0955], ["Si", 0.1615, 0.5269, 0.6074], ["Al", 0.2007, 0.4119, 0.9611], ["O", 0.1491, 0.4548, 0.3149], ["O", 0.3221, 0.0307, 0.5219], ["O", 0.9925, 0.2451, 0.4214], ["Si", 0.2725, 0.1332, 0.5947], ["Si", 0.5, 0.2567, 0.6678], ["Al", 0.4017, 0.5987, 0.9345], ["Si", 0.3666, 0.9664, 0.1536], ["O", 0.777, 0.6149, 0.1657], ["Al", 0.2432, 0.3637, 0.2432], ["O", 0.0796, 0.4915, 0.9252], ["O", 0.4235, 0.8293, 0.1745], ["Al", 0.9016, 0.6989, 0.4412], ["Al", 0.9572, 0.6153, 0.7176], ["Al", 0.3194, 0.3839, 0.7709], ["O", 0.8826, 0.248, 0.2154], ["O", 0.7552, 0.4456, 0.5838], ["Si", 0.1159, 0.1707, 0.3799], ["O", 0.315, 0.4834, 0.8894], ["Al", 0.3261, 0.9345, 0.4089], ["O", 0.0806, 0.0417, 0.3769], ["O", 0.5702, 0.1491, 0.7147], ["O", 0.5806, 0.4992, 0.2604], ["Si", 0.7028, 0.1059, 0.6838], ["O", 0.956, 0.3121, 0.953], ["Al", 0.7793, 0.0163, 0.9373], ["O", 0.7585, 0.2865, 0.3972], ["O", 0.0083, 0.6407, 0.3326], ["Al", 0.9744, 0.7883, 0.9597], ["O", 0.4703, 0.8661, 0.3983], ["O", 0.9876, 0.5033, 0.1592], ["O", 0.5354, 0.8767, 0.7], ["Si", 0.5331, 0.8401, 0.2752], ["Al", 0.3324, 0.6954, 0.1325], ["Al", 0.4768, 0.4444, 0.1516], ["Al", 0.7902, 0.785, 0.8418], ["O", 0.6742, 0.5858, 0.7207], ["O", 0.0649, 0.4434, 0.55], ["O", 0.2024, 0.6099, 0.5051], ["O", 0.7659, 0.0676, 0.8012], ["Si", 0.5966, 0.6353, 0.8276], ["O", 0.1018, 0.8629, 0.9667], ["O", 0.4186, 0.5769, 0.096], ["Al", 0.7164, 0.5972, 0.5499], ["Al", 0.2492, 0.845, 0.9239], ["O", 0.7734, 0.6213, 0.4047], ["O", 0.3656, 0.2302, 0.6317], ["O", 0.6455, 0.7625, 0.5414], ["O", 0.8561, 0.8836, 0.943], ["Al", 0.7561, 0.449, 0.7364], ["Al", 0.4751, 0.5083, 0.3723], ["O", 0.3928, 0.7351, 0.5725], ["O", 0.8786, 0.6496, 0.5886], ["O", 0.1952, 0.2307, 0.2918], ["O", 0.8584, 0.52, 0.9793], ["O", 0.6172, 0.9327, 0.2271], ["Si", 0.2943, 0.7, 0.4693], ["O", 0.2702, 0.9472, 0.0522], ["Al", 0.5175, 0.7174, 0.4675], ["O", 0.4666, 0.0502, 0.1157], ["Si", 0.6558, 0.872, 0.6345], ["O", 0.3159, 0.722, 0.9813], ["O", 0.9183, 0.4355, 0.3508], ["Si", 0.8215, 0.128, 0.1746], ["O", 0.5901, 0.7208, 0.3044], ["O", 0.3115, 0.9971, 0.2736], ["O", 0.5575, 0.3161, 0.5599], ["Si", 0.1248, 0.1928, 0.7853], ["O", 0.2035, 0.693, 0.1943], ["Si", 0.89, 0.5832, 0.0992], ["O", 0.3901, 0.6407, 0.3807], ["O", 0.9043, 0.4771, 0.775], ["Al", 0.1164, 0.9658, 0.0911], ["O", 0.4627, 0.6803, 0.8025], ["Al", 0.568, 0.3825, 0.9065], ["O", 0.6837, 0.9997, 0.5898], ["O", 0.3891, 0.4123, 0.2815], ["O", 0.0705, 0.102, 0.104], ["O", 0.1034, 0.6083, 0.7027], ["O", 0.2074, 0.106, 0.7117], ["Al", 0.6876, 0.6051, 0.2797], ["Al", 0.9738, 0.9486, 0.3205], ["Si", 0.8803, 0.3045, 0.344], ["Al", 0.7059, 0.3111, 0.5334], ["O", 0.7665, 0.2092, 0.6227], ["Al", 0.993, 0.1748, 0.9981], ["O", 0.0371, 0.2556, 0.6977], ["O", 0.4679, 0.3415, 0.7819], ["Si", 0.9524, 0.4407, 0.9103], ["O", 0.7654, 0.8371, 0.7107], ["O", 0.2982, 0.8586, 0.7887], ["O", 0.5482, 0.5348, 0.9098], ["Si", 0.6059, 0.03, 0.1261], ["Al", 0.0661, 0.7336, 0.2181], ["O", 0.967, 0.7039, 0.0872], ["O", 0.1739, 0.2044, 0.5133], ["Al", 0.4119, 0.7999, 0.7174], ["O", 0.0626, 0.1197, 0.8782], ["O", 0.925, 0.708, 0.8374]]}, "run_times": ["r²SCAN and HSE06 on the channel's crystal in our DFT code (4 atoms): 11 s on 16 vCPUs (Intel Xeon).", "melt, quench and vibrations of the glass with PET-MAD, 6 runs (116 atoms): 2,317 to 2,415 s each on 4 vCPUs (AMD EPYC).", "r²SCAN relaxation of the glass in our DFT code, 6 runs (116 atoms): 118 to 211 s each on 16 vCPUs (AMD EPYC, Intel Xeon).", "levels of the glass in our DFT code, once with HSE06 and twice with dielectric-dependent PBE0, 6 runs (116 atoms): 167 to 314 s each on 16 vCPUs (AMD EPYC, Intel Xeon).", "melt and quench of the insulator on the channel with PET-MAD, 10 runs (304 atoms): 1,662 to 3,035 s each on 16 vCPUs (AMD EPYC).", "r²SCAN relaxation of the stack in our DFT code, 10 runs (394 atoms): 287 to 1,329 s each on 16 vCPUs (AMD EPYC, Intel Xeon)."]}